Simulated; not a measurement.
{"formula": "FrCl5", "space_group": "C2/m", "property": "spin–orbit splittings at the band edges", "method": {"name": "r²SCAN with spin–orbit coupling", "program": "dft", "known_error": "In our tests on 11 semiconductors with no atom heavier than tellurium, r²SCAN's split-off energies were typically 5% under the measured ones (in Carrier and Wei, arXiv:cond-mat/0403409), while its gaps are usually too narrow, and its spin splittings have had only one test against measurement (Sakano et al., arXiv:1205.3005)."}, "notes": ["The bands, and so the gap, were made self-consistent with spin–orbit coupling, with no atom moved.", "The crystal has an inversion, which with time reversal keeps every level twofold, so no band's spins are split.", "Coordinates of k are in the reciprocal axes of the conventional cell.", "The remaining notes are on the crystal's structure and ground state.", "Nearly all the compounds of Fr from which the hull is built are copies of like elements' compounds, so a missing competing phase is likelier than usual.", "DFT overbinds the Cl₃⁻ ion. In our test of the free ion, Cl⁻ and Cl₂ bind by 1.07 eV in CCSD(T), but by 1.50 in r²SCAN and 1.29 in HSE06. So a crystal that holds it can seem more stable than it is, by about that difference for each ion. In our tests on three salts of Br₃⁻ and I₃⁻, which are measured from the solid halogens, r²SCAN and HSE06 differed by under 0.1 eV, against 0.6 to 0.7 for those of F₃⁻.", "The gap of a halide in r²SCAN+rVV10 is typically 25 to 35% too narrow, by our tests."], "caution": "The crystal's structure or ground state is in some doubt; see the notes after the results.", "values": {"r²SCAN_gap_without_the_coupling_eV": 2.52, "r²SCAN_gap_with_the_coupling_eV": 2.51, "valence_top_at": "zone-boundary point k = (0.5, 0.5, −0.5)", "conduction_bottom_at": "zone-boundary point k = (0, 0, 0.5)", "valence_spin_splitting_meV": 0, "valence_spin_splitting_coefficient_α_eV_Å": 0, "conduction_spin_splitting_meV": 0, "conduction_spin_splitting_coefficient_α_eV_Å": 0}, "structure": {"cell": {"a": 9.264, "b": 6.651, "c": 7.422, "beta": 126.18}, "sites": [["Fr", "2a", 0, 0, 0], ["Cl", "2c", 0, 0, 0.5], ["Cl", "4i", 0.285, 0, 0.8228], ["Cl", "4i", 0.4443, 0, 0.5856]], "relaxed_in": "r²SCAN+rVV10", "starting_structure": "a guess, made by putting other elements into another crystal's structure, with its cell estimated from like compounds, by learned potentials and a fit to DFT's volumes"}, "ground_state": {"method": "r²SCAN+rVV10", "program": "dft", "energy_above_hull_meV_per_atom": 0, "magnetic_order": "none"}, "notes_on_the_results": {"notes": ["Without the coupling, neither edge is a threefold level that lies clear of the other bands, so no split-off energy is given.", "The remaining notes are on the crystal's structure and ground state.", "The crystal's relaxation began in space group Cm with 6 atoms in the primitive cell, and ended within 0.03 Å of the higher symmetry of space group C2/m.", "The crystal's strongest bonds, judged by their lengths, formed layers before its relaxation, and now form a three-dimensional network."]}, "run_times": {"this_property": ["r²SCAN single point, 2 runs (6 atoms): 11 s (48 k-points) and 24 s (245 k-points) on 4 vCPUs (Intel Xeon).", "r²SCAN single point with band energies, 3 runs (6 atoms, 48 k-points): from 15 s (bands at 51 k-points) to 25 s (bands at 120 k-points) on 4 vCPUs (Intel Xeon), summing to 59 s.", "r²SCAN+SOC single point with band energies (6 atoms, 48 k-points, with a search for the band edges over many further k-points): 87 s on 16 vCPUs (Intel Xeon).", "Together these used 29 vCPU-minutes."]}}